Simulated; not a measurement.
{"formula": "Pd3Sb", "space_group": "I4/mmm", "property": "optical response and colour of a metal", "method": {"name": "r²SCAN", "program": "dft", "known_error": "In our tests on 21 metals, its reflectance near 633 nm missed the measured one by 4 percentage points in the median, but by 19 to 28 in copper, TiN and AuAl₂, and in an earlier test by 38 in VN."}, "notes": ["The spectrum is that of independent particles, without local fields or spin–orbit coupling. The free electrons' damping isn't calculated, but taken as 0.1 eV. The transitions between bands are smeared by 0.1 eV, and their lifetimes, which would smooth peaks and dips, are left out.", "A reflectance is a flat surface's at normal incidence, and the colour is that of its mirror reflection in daylight. They and ε are means over polarisations. The film is free-standing and has that mean ε, and the sunlight is AM1.5G. The sphere is far smaller than the wavelength, and a value for a range is a mean over photon energy.", "The lowest plasmon is taken as the first energy at which ε₁ rises through zero with an ε₂ under 2, or under 5 if that zero is sharp. The strongest peak of energy loss can lie far higher. Over 8 eV ε₁ often grazes zero, so the plasmon can be many eV wide, and another zero could have counted. Its energy hasn't been tested against measurement."], "values": {"unscreened_plasma_energy_of_free_electrons_eV": 3.31, "least_unscreened_plasma_energy_over_polarisations_eV": 3.24, "polarisation_of_plasmon_and_onset": "none, as they are those of the mean ε", "lowest_plasmon_eV": 13.95, "interband_onset_eV": null, "reflectance_percent": {"450 nm": 60, "550 nm": 65, "633 nm": 66, "650 nm": 66}, "permittivity_at_633_nm": {"ε1": -10, "ε2": 26}, "interband_ε2": {"0.5 eV": 46, "0.75 eV": 60, "1 eV": 69, "1.25 eV": 57, "1.5 eV": 40, "2 eV": 25, "3 eV": 10, "5 eV": 7.4}, "plasmonic_quality_−ε1/ε2_at_633_nm": 0.39, "colour_CIELAB": {"L*": 84, "a*": -1, "b*": 4, "C*": 4}, "sunlight_absorbed_by_an_opaque_piece_percent": 34, "daylight_through_a_10_nm_film_percent": 20, "width_of_hyperbolic_range_eV": 0.0, "absorption_of_a_small_sphere_in_water_um2_per_um3": {"400 to 700 nm": 16, "700 to 1350 nm": 3.1}, "mean_interband_ε2_from_800_to_2500_nm": 56}, "structure": {"cell": {"a": 3.99, "c": 16.344}, "sites": [["Pd", "4c", 0, 0.5, 0], ["Pd", "4d", 0, 0.5, 0.25], ["Pd", "4e", 0, 0, 0.1198], ["Sb", "4e", 0, 0, 0.3692]], "relaxed_in": "r²SCAN", "starting_structure": "a guess, made by putting other elements into another crystal's structure, and relaxing or resizing it with learned potentials"}, "ground_state": {"method": "r²SCAN", "program": "dft", "energy_above_hull_meV_per_atom": 46, "magnetic_order": "none"}, "notes_on_the_results": {"notes": ["The free electrons' plasma energy is 3.31 eV (3.2 across c and 3.4 along c). The mean ε₁ first rises through zero at 0.40 eV, but with an ε₂ of 63 that is too damped to count as a plasmon. The lowest zero that is sharp, or has little loss, is the plasmon at 13.95 eV.", "Up to 8 eV, the mean ε₂ of the transitions between bands has local peaks of 69 at 1.0 eV and 7.7 at 4.8 eV. It is already over 1 at 0.3 eV, the lowest energy that is looked at, so no onset is given. A clear window, in which it stays under 1 just above the plasmon, is looked for only where the plasmon lies under 5 eV.", "Between 0.5 and 5 eV, a small sphere of it in water absorbs with its most prominent peak at 4.16 eV, where its cross-section for each volume is 61 μm² per μm³ and ε is −1.2 + 6.5i for the polarisation that absorbs most. The sphere's plasmon needs ε₁ near −3.5 and a small ε₂.", "From 4.43 eV to 5.02 eV, ε₁ is negative for one polarisation and positive for another, and that is the widest of several such stretches. But to count as hyperbolic it has to be larger in size than ε₂ in both, and no such range is 0.05 eV wide. Within that stretch it comes nearest at 4.72 eV, where ε is 0.88 + 7.6i across c and −0.92 + 8.0i along c.", "The remaining notes are on the crystal's structure and ground state.", "Another structure of this formula, one built by analogy with a form of Pd₃Bi, in space group Pmma, lies 6 meV per atom below the crystal."]}, "run_times": {"this_property": ["r²SCAN single point with independent-particle optics (8 atoms, 512 k-points, 140 bands, k·p interpolation between the k-points): 2.2 min on 4 vCPUs (Intel Xeon)."]}}